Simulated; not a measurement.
{"formula": "LaScRuO6", "space_group": "P312", "property": "phonon spectrum", "method": {"name": "harmonic phonons by finite displacements in r²SCAN", "program": "Our DFT code for the forces and phonopy 4.13 for the interpolation, with our own scripts for the force constants and sums", "known_error": "In our tests of r²SCAN, 11 of 136 crystals with a measured structure had an imaginary mode, and in 7 crystals whose lowest mode was at 20i to 73i cm⁻¹, VASP's lay within 9 cm⁻¹ of it."}, "notes": ["The force constants are from frozen waves at 4 distinct wavevectors, on a superlattice that is at least 10 Å across. The softest waves were calculated again with more k-points.", "The electrons are smeared by 0.15 eV, which weakens any anomaly that comes from the Fermi surface.", "The zone's boundary is listed only where a wave doubles the cell.", "The k-points can move a metal's low modes far: in our tests a denser mesh raised one by half in one metal, and made a large imaginary one real in another.", "The spectrum is that of this magnetic state, and weak moments that the real metal lacks could hide an instability.", "The dispersion's lines are in the reciprocal axes of the conventional cell, and run from Γ up to the wave that doubles the primitive cell. A point with * is interpolated, which is least sure for the lowest branches, and can make a real mode imaginary.", "A negative frequency is an imaginary one.", "The remaining notes are on the crystal's structure and ground state.", "Without a U, r²SCAN can turn an insulating oxide or halide with moments into a metal.", "r²SCAN can give a metal moments that are too large, or that the real one lacks, and can choose the wrong order."], "caution": "Some of these results are doubtful; see the notes after them.", "structure": {"cell": {"a": 5.275, "c": 5.131}, "sites": [["La", "1a", 0, 0, 0], ["Sc", "1d", "1/3", "2/3", 0.5], ["Ru", "1f", "2/3", "1/3", 0.5], ["O", "6l", 0.3784, 0.0246, 0.7118]], "relaxed_in": "r²SCAN", "starting_structure": "a calculated one from the Alexandria database"}, "values": {"has_imaginary_modes": true, "most_imaginary_frequency_cm-1": -16, "most_imaginary_at": "L", "highest_frequency_cm-1": 711, "optical_frequencies_at_gamma_cm-1": [100, 113, 113, 143, 192, 192, 255, 276, 276, 315, 324, 324, 413, 413, 415, 415, 451, 455, 455, 532, 570, 570, 582, 711], "frequencies_at_zone_boundary_cm-1": {"L": [-16, 73, 89, 93, 108, 152, 162, 182, 205, 243, 249, 262, 279, 318, 339, 406, 419, 436, 442, 461, 473, 534, 543, 546, 552, 608, 648], "M": [52, 71, 79, 86, 109, 142, 165, 191, 225, 245, 259, 266, 274, 315, 328, 398, 409, 435, 442, 453, 485, 506, 511, 554, 561, 615, 680], "A": [86, 86, 93, 93, 109, 110, 170, 171, 171, 283, 283, 284, 286, 323, 323, 407, 407, 446, 446, 451, 478, 478, 522, 548, 548, 615, 701]}, "dispersion_cm-1": {"(ζ, 0, 0)": {"ζ = 0": [0, 0, 0, 100, 113, 113, 143, 192, 192, 255, 276, 276, 315, 324, 324, 413, 413, 415, 415, 451, 455, 455, 532, 570, 570, 582, 711], "ζ = 1/4*": [36, 64, 82, 96, 105, 134, 138, 194, 202, 253, 265, 268, 298, 319, 324, 405, 407, 430, 434, 453, 469, 478, 521, 564, 567, 596, 697], "ζ = 1/2": [52, 71, 79, 86, 109, 142, 165, 191, 225, 245, 259, 266, 274, 315, 328, 398, 409, 435, 442, 453, 485, 506, 511, 554, 561, 615, 680]}, "(ζ, ζ, 0)": {"ζ = 0": [0, 0, 0, 100, 113, 113, 143, 192, 192, 255, 276, 276, 315, 324, 324, 413, 413, 415, 415, 451, 455, 455, 532, 570, 570, 582, 711], "ζ = 1/3*": [59, 69, 87, 104, 115, 119, 176, 189, 228, 244, 247, 274, 287, 308, 335, 395, 403, 439, 448, 450, 486, 502, 503, 550, 564, 631, 672], "ζ = 1/2": [52, 71, 79, 86, 109, 142, 165, 191, 225, 245, 259, 266, 274, 315, 328, 398, 409, 435, 442, 453, 485, 506, 511, 554, 561, 615, 680]}, "(0, 0, ζ)": {"ζ = 0": [0, 0, 0, 100, 113, 113, 143, 192, 192, 255, 276, 276, 315, 324, 324, 413, 413, 415, 415, 451, 455, 455, 532, 570, 570, 582, 711], "ζ = 1/4*": [51, 51, 74, 102, 112, 115, 156, 175, 189, 261, 278, 282, 308, 318, 328, 408, 408, 430, 441, 452, 458, 464, 524, 560, 563, 601, 706], "ζ = 1/2": [86, 86, 93, 93, 109, 110, 170, 171, 171, 283, 283, 284, 286, 323, 323, 407, 407, 446, 446, 451, 478, 478, 522, 548, 548, 615, 701]}}, "density_of_states": {"bin_width_cm-1": 40, "percent_of_modes": [1, 7, 11, 5, 7, 3, 11, 7, 4, 1, 10, 10, 5, 7, 3, 3, 2, 2], "percent_imaginary": "<0.1"}, "mean_frequency_cm-1": null, "zero_point_energy_meV_per_atom": null, "vibrational_entropy_J_per_K_mol_atoms": null, "isochoric_heat_capacity_J_per_K_mol_atoms": null}, "ground_state": {"method": "r²SCAN", "program": "our DFT code", "energy_above_hull_meV_per_atom": 78, "magnetic_order": "ferromagnetic"}, "notes_on_the_results": {"notes": ["There are imaginary modes at 1 of the 4 wavevectors that were calculated. The lowest calculated mode is 16i cm⁻¹ at L. It has 65% of its kinetic energy on La, 17% on O and 11% on Ru, and moves the atoms mostly perpendicular to c. La moves furthest. So in r²SCAN the crystal would distort at 0 K, but that functional can invent such a mode in a magnetic metal. In our test it gave a stable ferromagnet (hcp Co) a mode of about 250i cm⁻¹ in two codes, where PBEsol has a real one at 266 cm⁻¹.", "The sums over the modes don't count as values, since they need every mode to be real. With every imaginary mode taken as a real one of the same size, the sums over the zone give a mean frequency of 328 cm⁻¹, a zero-point energy of 61.0 meV per atom, and at 298 K an entropy of 21.7 and a heat capacity of 19.7 J/(K·mol of atoms). The lowest gap in the spectrum runs from 352 to 395 cm⁻¹.", "It's calculated as a metal, without LO–TO splitting, so if the real crystal has a gap, the top of each band of modes may be too low.", "The forces are those of its calculated ferromagnetic order at 0 K.", "The remaining notes are on the crystal's structure and ground state.", "The Ru ions lie on a symmetry axis and, by a rough count from the net moment, may have their d level partly filled. Uniform strains that split it led to no clearly lower state, but no run started from a Jahn–Teller distortion that alternates from ion to ion. So r²SCAN could have missed a gap that needs such a distortion, or an order of the orbitals or charges.", "The ground state leaves out spin–orbit coupling, which is strong on Ru, and can change or remove the moments, and with them the order and any gap."]}, "run_times": {"this_property": ["Our DFT code, r²SCAN single point (9 atoms, 640 k-points, spin-polarised): 42 s on 4 vCPUs (AMD EPYC).", "Our DFT code, r²SCAN single point, 61 runs (spin-polarised): from 27 s (9 atoms, 1,200 k-points) to 2.5 min (18 atoms, 600 k-points) on 16 vCPUs (AMD EPYC), summing to 72 min.", "phonopy, phonon spectrum and thermal properties from given force constants (9 atoms): 2 s on 4 vCPUs (AMD EPYC).", "phonopy, phonon density of states from given force constants (9 atoms): 1 s on 4 vCPUs (AMD EPYC).", "phonopy, phonon dispersion from given force constants (9 atoms): 2 s on 4 vCPUs (AMD EPYC).", "Together these used 19 vCPU-hours."]}}